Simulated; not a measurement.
{"formula": "Y2IrPtGa4", "space_group": "Amm2", "property": "electric field gradients and quadrupole couplings", "method": {"name": "r²SCAN", "program": "dft", "known_error": "These runs use's own PAW data, which differ from the ground state's."}, "notes": ["The gradients are for atoms at rest. Vzz is the tensor's principal value of largest size. A coupling is the size of eQVzz/h, for the isotope's tabulated quadrupole moment Q (Stone, IAEA, INDC(NDS)-0833, 2021). A site's number counts its element's sites in the structure's order.", "Spin–orbit coupling is left out, which can move the gradients at and beside Ir and Pt. In our tests it moved some heavy elements' by next to nothing, and Bi's in Bi₂Se₃ by over half.", "At Y1, Y2, Pt, Ga1 and Ga2, a coarser mesh of k-points may change the gradient by up to a quarter, or by 0.04 × 10²¹ V/m² where it is small.", "We haven't compared a gradient at Pt with measurement, so the known error doesn't cover it."], "caution": "Some of these results are doubtful; see the notes after them.", "values": {"sites": {"Y1": {"Vzz_1e21_V_per_m2": -8.51, "asymmetry": 0.84}, "Y2": {"Vzz_1e21_V_per_m2": -5.56, "asymmetry": 0.84}, "Ir": {"Vzz_1e21_V_per_m2": 11.1, "asymmetry": 0.35, "Vzz_axis": "along a", "isotope": "191Ir", "quadrupole_coupling_size_MHz": 219, "highest_NQR_line_MHz": 112}, "Pt": {"Vzz_1e21_V_per_m2": 16.3, "asymmetry": 0.02}, "Ga1": {"Vzz_1e21_V_per_m2": 6.09, "asymmetry": 0.41, "isotope": "69Ga", "quadrupole_coupling_size_MHz": 25.2, "highest_NQR_line_MHz": 12.9}, "Ga2": {"Vzz_1e21_V_per_m2": 4.44, "asymmetry": 0.59, "isotope": "69Ga", "quadrupole_coupling_size_MHz": 18.4, "highest_NQR_line_MHz": 9.69}}}, "structure": {"cell": {"a": 6.687, "b": 4.311, "c": 10.162}, "sites": [["Y", "2a", 0, 0, 0], ["Y", "2b", 0.5, 0, 0.1646], ["Ir", "2a", 0, 0, 0.2873], ["Pt", "2b", 0.5, 0, 0.8768], ["Ga", "4c", 0.1946, 0, 0.7164], ["Ga", "4c", 0.3028, 0, 0.4469]], "relaxed_in": "r²SCAN", "starting_structure": "a calculated one from the Open Quantum Materials Database"}, "ground_state": {"method": "r²SCAN", "program": "dft", "energy_above_hull_meV_per_atom": 14, "magnetic_order": "none"}, "notes_on_the_results": {"notes": ["By Löwdin's projections in the DFT code, Ir's d orbitals hold 8.09 electrons, and dxy + dx²−y² − (dxz + dyz)/2 − dz² is +0.07, with z along the axis of Vzz. These counts move charge from anions to cations, so they compare only between sites with like neighbours, and to about 0.03 electron. A positive imbalance makes Vzz more positive, but uneven p orbitals, which aren't counted, often outweigh it.", "The gradient at Pt is what is left of large parts that cancel.", "The gradient at Ir is less sure than the known error says.", "Where the asymmetry is near 1, Vzz's sign and axis say little."]}, "run_times": {"this_property": ["r²SCAN single point with electric field gradients (8 atoms, 2,688 k-points): 2.5 min on 4 vCPUs (Intel Xeon).", "r²SCAN single point with electric field gradients on a coarser k-mesh as a check (8 atoms, 1,350 k-points): 50 s on 4 vCPUs (Intel Xeon).", "r²SCAN single point (8 atoms, 600 k-points): 49 s on 4 vCPUs (AMD EPYC).", "Together these used 17 vCPU-minutes."]}}